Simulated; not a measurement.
{"formula": "BaAcAsTe", "space_group": "R3m", "property": "effective masses", "method": {"name": "r²SCAN+rVV10 without spin–orbit coupling or phonons, as the bare bands' conductivity masses, averaged over each edge's carriers at 300 K", "program": "The DFT code and BoltzTraP2 26.3.1", "known_error": "In our tests against HSE06 with spin–orbit coupling, r²SCAN's mean masses were 8% off for the electrons of 12 semiconductors and 13% off for the holes of nine, which were mostly too light."}, "notes": ["A carrier's mass is the harmonic mean over directions.", "The distance to the next band is the least at one k-point, among the states within 0.1 eV of the edge.", "Spin–orbit coupling on its heavy atoms can change the masses markedly.", "Spin–orbit coupling splits a degenerate valence top, and can make the holes' density-of-states mass lighter.", "Coordinates of k are in the reciprocal axes of the conventional cell.", "The remaining notes are on the crystal's structure and ground state.", "Without spin–orbit coupling, a narrow gap in r²SCAN+rVV10 of a compound of Sb, Te, Hg or Tl can be too wide as well as too narrow.", "With spin–orbit coupling a gap in r²SCAN+rVV10 is usually too narrow, so it needn't be nearer the real one than the gap without."], "values": {"electron_mass_mₑ": 0.35, "electron_masses_by_direction_mₑ": {"in the ab plane": 0.35, "along c": 0.36}, "electron_density_of_states_mass_mₑ": 0.94, "effective_density_of_conduction_states_at_300_K_per_cm3": 2.3e+19, "conduction_bottom_at": "zone-boundary point k = (0, 0.5, 1)", "distance_to_the_next_conduction_band_eV": 2.5, "hole_mass_mₑ": 0.68, "hole_masses_by_direction_mₑ": {"in the ab plane": 0.66, "along c": 0.74}, "hole_density_of_states_mass_mₑ": 1.1, "effective_density_of_valence_states_at_300_K_per_cm3": 3e+19, "valence_top_at": "Γ", "distance_to_the_next_valence_band_eV": 0.0}, "structure": {"cell": {"a": 4.697, "c": 23.72}, "sites": [["Ba", "3a", 0, 0, 0], ["Ac", "3a", 0, 0, 0.4843], ["As", "3a", 0, 0, 0.7502], ["Te", "3a", 0, 0, 0.2393]], "relaxed_in": "r²SCAN+rVV10", "starting_structure": "a calculated one from the Alexandria database"}, "ground_state": {"method": "r²SCAN+rVV10", "program": "dft", "energy_above_hull_meV_per_atom": 78, "magnetic_order": "none"}, "notes_on_the_results": {"notes": ["Two bands meet at the valence top, to within 5 meV."]}, "run_times": {"this_property": ["r²SCAN+rVV10 single point with band energies, 4 runs (4 atoms, 64 k-points): from 28 s (bands at 48 k-points) to 68 s (bands at 258 k-points) on 4 vCPUs (Intel Xeon), summing to 3.6 min.", "r²SCAN+rVV10 single point with band energies, 2 runs (4 atoms, 64 k-points, bands at 320 k-points): 20 to 27 s each on 16 vCPUs (Intel Xeon).", "BoltzTraP2, band interpolation and Boltzmann transport (4 atoms, 4 bands, 737 irreducible k-points): 28 s on 4 vCPUs (AMD EPYC).", "Together these used 29 vCPU-minutes."]}}